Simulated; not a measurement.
{"formula": "Y3VB7", "space_group": "Cmcm", "property": "plasma frequency and Fermi velocity", "method": {"name": "r²SCAN", "program": "The DFT code and BoltzTraP2 26.3.1", "known_error": "In our tests on 28 metals, its plasma frequencies missed the measured ones by 13% in the median and were mostly too high, most of all in the magnets Fe and FeSn, at 1.7 and 2.6 times the measured."}, "notes": ["BoltzTraP2 interpolated the bands from 2581 irreducible k-points. The sums over the Fermi surface are at 300 K, without spin–orbit coupling. The plasma frequency is Drude's, unscreened. All electrons are taken to have one mean free path λ, which isn't calculated. Correlations that make electrons heavier are left out.", "These are the figures of the magnetic order that is given, and can change much with that order."], "caution": "The crystal's structure or ground state is in some doubt; see the notes after the results.", "values": {"plasma_frequency_eV": 2.34, "rms_fermi_velocity_1e5_m_per_s": 3.03, "resistivity_times_mean_free_path_1e-16_ohm_m2": 29.2, "lowest_plasma_frequency_eV": 1.75, "highest_plasma_frequency_eV": 3.0, "resistivity_times_mean_free_path_along_best_axis_1e-16_ohm_m2": 18.7, "resistivity_times_mean_free_path_along_worst_axis_1e-16_ohm_m2": 46.3, "spin_polarisation_of_current_percent": 5}, "structure": {"cell": {"a": 3.44, "b": 15.934, "c": 9.426}, "sites": [["Y", "4c", 0, 0.2423, 0.25], ["Y", "8f", 0, 0.1058, 0.5596], ["V", "4c", 0, 0.053, 0.25], ["B", "4c", 0, 0.4591, 0.25], ["B", "8f", 0, 0.2733, 0.5323], ["B", "8f", 0, 0.3682, 0.6496], ["B", "8f", 0, 0.479, 0.5954]], "relaxed_in": "r²SCAN", "starting_structure": "a calculated one from the Alexandria database"}, "ground_state": {"method": "r²SCAN", "program": "dft", "energy_above_hull_meV_per_atom": 5, "magnetic_order": "ferromagnetic", "kind_of_order_is_decided_in_this_method": false}, "notes_on_the_results": {"notes": ["The plasma frequency is 3.00 eV along a, 2.09 along c and 1.75 along b, with a root mean square of 2.34.", "The resistivity times λ is 18.7 × 10⁻¹⁶ Ω m² along a, 36.2 along c and 46.3 along b, with a harmonic mean of 29.2.", "The mean plasma frequency is 1.69 eV for the majority spin and 1.61 eV for the minority spin, which add in squares. In these sums the two spins have 0.12 and 0.14 states per eV and atom, with root-mean-square velocities of 3.22 and 2.84 × 10⁵ m/s. With one relaxation time, the current's spin polarisation is 5%, in favour of the majority spin.", "The remaining notes are on the crystal's structure and ground state.", "The magnetic order is undecided, since a rougher run with opposed spins, which are slight within the atomic spheres, ended near or below parallel spins and wasn't followed up. DFT often gives a metal weak moments that the real one lacks, so this one's may not be real."]}, "run_times": {"this_property": ["r²SCAN single point with band energies, 13 runs (22 atoms, 432 k-points, spin-polarised): from 36 s (bands at 64 k-points) to 68 s (bands at 645 k-points) on 16 vCPUs (AMD EPYC), summing to 12 min.", "BoltzTraP2, band interpolation and Boltzmann transport, 5 runs (22 atoms, 14 bands): from 4 s (165 irreducible k-points) to 36 s (2,581 irreducible k-points) on 4 vCPUs (Intel Xeon), summing to 57 s.", "Together these used 3.2 vCPU-hours."]}}